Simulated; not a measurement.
{"formula": "Au2SbF8", "space_group": "C2/m", "property": "Mössbauer parameters", "of": {"nucleus": "197Au"}, "method": {"name": "r²SCAN+rVV10", "program": "dft", "known_error": "Those of linear gold(I) were 11 to 38% too small, and those of square-planar gold(III) up to 1.9 mm/s off, most of all where the measured one is near zero."}, "notes": ["Spin–orbit coupling is left out, which can move the gradients at and beside Au and Sb. In our tests it moved some heavy elements' by next to nothing, and Bi's in Bi₂Se₃ by over half."], "caution": "The crystal's structure or ground state is in some doubt; see the notes after the results.", "values": {"sites": {"Au": {"isomer_shift_mm_per_s": null, "quadrupole_splitting_mm_per_s": -2.07, "Vzz_1e21_V_per_m2": -17.7, "asymmetry": 0.79, "Vzz_axis": "at 84° to its shortest bond (to F)"}}}, "structure": {"cell": {"a": 9.064, "b": 5.347, "c": 6.452, "beta": 86.59}, "sites": [["Au", "4i", 0.2606, 0, 0.4704], ["Sb", "2a", 0, 0, 0], ["F", "4i", 0.0928, 0, 0.2677], ["F", "4i", 0.4046, 0, 0.675], ["F", "8j", 0.129, 0.2449, 0.8903]], "relaxed_in": "r²SCAN+rVV10", "starting_structure": "a calculated one from the Alexandria database"}, "ground_state": {"method": "r²SCAN+rVV10", "program": "dft", "energy_above_hull_meV_per_atom": 72, "magnetic_order": "none"}, "notes_on_the_results": {"notes": ["The parameters are for atoms at rest. Velocities are for the γ ray of 77.3 keV. The splitting has the sign of eQVzz, for the ground level's tabulated quadrupole moment Q of +547 mb (Stone, IAEA, INDC(NDS)-0833, 2021).", "At Au the isomer shift comes out as −0.87 mm/s.", "By Löwdin's projections in the DFT code, Au's d orbitals hold 9.33 electrons, and dxy + dx²−y² − (dxz + dyz)/2 − dz² is −0.47, with z along the axis of Vzz. These counts move charge from anions to cations, so they compare only between sites with like neighbours, and to about 0.03 electron. A positive imbalance makes Vzz more positive, but uneven p orbitals, which aren't counted, often outweigh it.", "The isomer shift is against a source in Pt, from the density at the nucleus by a straight line that is fitted to the measured shifts of 12 sites. It misses those by nearly a fifth of their range, so the shift isn't given as a value.", "The remaining notes are on the crystal's structure and ground state.", "The crystal's relaxation moved far from the starting structure.", "The ground state's Fermi level lies about 0.9 eV below a gap of about 1.0 eV, with 1 hole between them for every 11 atoms.", "In our runs, under 1% of the halogen-rich crystals that began from a measured structure were metals without moments. So the real crystal may distort, split its valences or take moments, and have a gap, though HSE06 seldom opened one in such a metal's own structure."]}, "run_times": {"this_property": ["r²SCAN+rVV10 single point with electric field gradients (11 atoms, 1,152 k-points): 56 s on 4 vCPUs (Intel Xeon).", "r²SCAN+rVV10 single point with electric field gradients on a coarser k-mesh as a check (11 atoms, 576 k-points): 34 s on 4 vCPUs (Intel Xeon).", "r²SCAN+rVV10 single point (11 atoms, 576 k-points): 18 s on 16 vCPUs (AMD EPYC).", "Together these used 11 vCPU-minutes."]}}